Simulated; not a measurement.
{"formula": "Ti2Ir2Au", "space_group": "P4/mbm", "property": "Bader charges", "method": {"name": "r²SCAN, with Bader's analysis of the density", "program": "our DFT code", "known_error": "In our tests on over 100 crystals, our DFT code's and VASP's mean charges of an element differed by 0.01 e in the median, and by about 0.3 e at most, in perchlorates, where our DFT code's match a calculation with all the electrons."}, "notes": ["A Bader charge is not an oxidation state: in a salt it's usually smaller, and in an alloy it also counts how the atoms share the space.", "Our own script averages the atoms' charges, and gives any maximum of the density on a bond between two like atoms of a non-metal or metalloid to those atoms.", "Electrons between the atoms, as in an electride, count as an atom's unless the density has a maximum there.", "The values leave out spin–orbit coupling."], "values": {"mean_charges_e": {"Ti": 1.57, "Ir": -1.33, "Au": -0.47}, "mean_basin_volumes_Å3": {"Ti": 9.1, "Ir": 20.4, "Au": 20.4}}, "structure": {"cell": {"a": 7.356, "c": 2.937}, "sites": [["Ti", "4g", 0.1594, 0.6594, 0], ["Ir", "4h", 0.363, 0.863, 0.5], ["Au", "2b", 0, 0, 0.5]], "relaxed_in": "r²SCAN", "starting_structure": "a calculated one from the Alexandria database"}, "ground_state": {"method": "r²SCAN", "program": "our DFT code", "energy_above_hull_meV_per_atom": 66, "magnetic_order": "none"}, "run_times": {"this_property": ["Our DFT code, r²SCAN single point with Bader charges (10 atoms, 550 k-points): 49 s on 4 vCPUs (Intel Xeon)."]}}